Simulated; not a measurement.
{"formula": "CaSi(BO3)2", "space_group": "R-3", "property": "point defect", "of": {"defect": "O vacancy"}, "method": {"name": "HSE06 supercell at one k-point, with the atoms held where r²SCAN left them after a search in PBEsol, and corrected for its size", "program": "VASP 6.6.1, with our DFT code for the band gap and the permittivities, and pydefect 0.10.1 for the correction", "known_error": "Seven anion vacancies' levels were 0.5 eV from measured ones on average."}, "notes": ["Charges from +2 to −2 were calculated, in a supercell of 110 atoms whose images lie 10.6 Å apart. There, at one mean-value k-point, away from Γ, VASP relaxed ten defect structures with PBEsol, and then, with r²SCAN, the best at each charge that the defect held. A relaxation stops, often at its first step in the second functional, once it is predicted to gain under 4 meV more in the first or 8 meV in the second, and that gain is counted. One that runs out of steps may have up to 50 meV left. The size correction (after Kumagai and Oba) uses a static permittivity of 7.3 to 9.0 by axis.", "Only the nearest neighbours are listed, so longer bonds may be left out.", "The remaining notes are on the crystal's structure and ground state.", "The gap in r²SCAN is typically 20 to 30% too narrow, by our tests."], "caution": "Some of these results are doubtful; see the notes after them.", "values": {"host_band_gap_eV": 7.85, "stable_charges": [2, 0, -1, -2], "transition_levels": [{"charges": "+2/0", "above_valence_band_eV": 4.29, "below_conduction_band_eV": 3.56}, {"charges": "0/-1", "above_valence_band_eV": 6.55, "below_conduction_band_eV": 1.3}, {"charges": "-1/-2", "above_valence_band_eV": 7.34, "below_conduction_band_eV": 0.51}]}, "structure": {"cell": {"a": 4.616, "c": 15.314}, "sites": [["Ca", "3a", 0, 0, 0], ["Si", "3b", 0, 0, 0.5], ["B", "6c", 0, 0, 0.2307], ["O", "18f", 0.0102, 0.4048, 0.9016]], "relaxed_in": "r²SCAN", "starting_structure": "a calculated one from the Open Quantum Materials Database"}, "ground_state": {"method": "r²SCAN", "program": "our DFT code", "energy_above_hull_meV_per_atom": 68, "magnetic_order": "none"}, "notes_on_the_results": {"notes": ["VASP then ran HSE06 on five of the defect's structures and on the perfect cell, with the atoms held. Those are the states that were stable in r²SCAN or might become so, and the hybrid hasn't tested any other charge. The valence-band top is the perfect cell's highest level, moved by r²SCAN's step from its k-point to the true top, and the gap of 7.9 eV is HSE06's by our DFT code.", "As the Fermi level rises through the gap, the defect's charge goes from +2 to 0, then −1, then −2. (+2/0) lies 4.29 eV above the valence-band top and 3.56 eV below the conduction-band bottom. It takes more than one electron at once (negative U), and there the charge +1 lies 0.57 eV higher. (0/−1) lies 6.55 eV above the valence-band top and 1.30 eV below the conduction-band bottom. (−1/−2) lies 7.34 eV above the valence-band top and 0.51 eV below the conduction-band bottom.", "Counting from the valence-band top, the study from r²SCAN's energies, in the same gap, has (+2/0) at 4.18 eV; (0/−1) at 6.48 eV; (−1/−2) at 7.35 eV.", "At a charge of +2, one B atom nearby moves 1.0 Å away from the site, and then has 3 O at 1.33 to 1.47 Å. At a charge of 0, its nearest B (at first 1.37 Å away) moves about 0.25 Å inwards. At a charge of −1, with one unpaired electron and 52% of the atoms' spin on one B, its nearest B (at first 1.37 Å away) moves about 0.35 Å inwards. At a charge of −2, its nearest B (at first 1.37 Å away) moves about 0.4 Å inwards.", "In the study in r²SCAN, the last electron at a charge of −2 is bound hardly more deeply, if at all, than one that traps itself in the perfect crystal, which gains 1.11 eV with its self-interaction avoided. So it may belong or pass to the host, and that charge may not be stable. HSE06 often makes so wide a gap too narrow, by a few tenths of an eV or, in the widest, by over 2 eV, so levels may lie further from one edge or both than is given, and one just inside the true gap may be missed."]}, "run_times": {"this_property": ["Our DFT code, r²SCAN single point (10 atoms, 100 k-points): 5 s on 4 vCPUs (AMD EPYC).", "Our DFT code, HSE06 single point with band energies (10 atoms, 4×4×4 k-mesh, bands at 2 k-points): 29 s on 16 vCPUs (AMD EPYC).", "Our DFT code, r²SCAN single point with band energies (10 atoms, 200 k-points, bands at 4 k-points): 9 s on 4 vCPUs (AMD EPYC).", "Our DFT code, r²SCAN DFPT Γ-point phonons, permittivity and Born charges with their ground state (10 atoms, 100 k-points, further k-points of its own for the field's response): 13 s on 16 vCPUs (AMD EPYC).", "pydefect, finite-size charge corrections, 16 runs: 2 to 4 s each on 4 vCPUs, summing to 38 s.", "Its runs, timed or not, include those on the perfect crystal, and the semilocal search for the defect's structures."]}}